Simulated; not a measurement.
{"formula": "Y3OsO7", "space_group": "C222_1", "property": "Bader charges", "method": {"name": "r²SCAN, with Bader's analysis of the density", "program": "our DFT code", "known_error": "In our tests on over 100 crystals, our DFT code's and VASP's mean charges of an element differed by 0.01 e in the median, and by about 0.3 e at most, in perchlorates, where our DFT code's match a calculation with all the electrons."}, "notes": ["Sites are numbered by element in the order of the structure's list, and are given only where an element's atoms differ by 0.05 e or more.", "A Bader charge is not an oxidation state: in a salt it's usually smaller, and in an alloy it also counts how the atoms share the space.", "Our own script averages the atoms' charges, and gives any maximum of the density on a bond between two like atoms of a non-metal or metalloid to those atoms.", "The values leave out spin–orbit coupling.", "The remaining notes are on the crystal's structure and ground state.", "With spin–orbit coupling a gap in r²SCAN is usually too narrow, so it needn't be nearer the real one than the gap without.", "The magnetic orders were compared without spin–orbit coupling, which is strong on Os, and can change which is lowest.", "r²SCAN can choose the wrong magnetic order, or give one to a crystal that really has none."], "caution": "The crystal's structure or ground state is in some doubt; see the notes after the results.", "values": {"mean_charges_e": {"Y": 2.26, "Os": 2.39, "O": -1.31}, "charges_of_unlike_sites_e": {"O1": -1.47, "O2": -1.17, "O3": -1.44, "O4": -1.26, "O5": -1.27}, "mean_basin_volumes_Å3": {"Y": 12.3, "Os": 11.1, "O": 13.5}}, "structure": {"cell": {"a": 7.416, "b": 10.441, "c": 7.374}, "sites": [["Y", "4a", 0.004, 0, 0], ["Y", "8c", 0.2339, 0.2665, 0.7508], ["Os", "4a", 0.4999, 0, 0], ["O", "4b", 0, 0.1306, 0.25], ["O", "4b", 0, 0.5655, 0.25], ["O", "4b", 0, 0.8623, 0.25], ["O", "8c", 0.195, 0.3762, 0.0291], ["O", "8c", 0.1974, 0.3767, 0.4723]], "relaxed_in": "r²SCAN", "starting_structure": "a calculated one from the Alexandria database"}, "ground_state": {"method": "r²SCAN", "program": "our DFT code", "energy_above_hull_meV_per_atom": 0, "magnetic_order": "antiferromagnetic"}, "notes_on_the_results": {"notes": ["The remaining notes are on the crystal's structure and ground state.", "The crystal's structure is within 0.1 Å of space group Cmcm.", "Without a U, the gap in r²SCAN of a compound with moments on an open d shell can be several times too narrow."]}, "run_times": {"this_property": ["Our DFT code, r²SCAN single point with Bader charges (22 atoms, 128 k-points, spin-polarised): 78 s on 16 vCPUs (Intel Xeon)."]}}